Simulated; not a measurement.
{"formula": "Cs3AsO4", "space_group": "Pnma", "property": "electric field gradients and quadrupole couplings", "method": {"name": "r²SCAN", "program": "dft", "known_error": "In our tests on 74 crystals, 83 quadrupole couplings of various elements lay typically 10% from the measured ones, and within 25% four times in five, though small ones can be far off."}, "notes": ["The gradients are for atoms at rest. Vzz is the tensor's principal value of largest size. A coupling is the size of eQVzz/h, for the isotope's tabulated quadrupole moment Q (Stone, IAEA, INDC(NDS)-0833, 2021). A site's number counts its element's sites in the structure's order.", "The remaining notes are on the crystal's structure and ground state.", "The gap in r²SCAN is typically 20 to 30% too narrow, by our tests."], "caution": "Some of these results are doubtful; see the notes after them.", "values": {"sites": {"Cs1": {"Vzz_1e21_V_per_m2": 7.74, "asymmetry": 0.17, "isotope": "133Cs", "quadrupole_coupling_size_MHz": 0.642, "highest_NQR_line_MHz": 0.137}, "Cs2": {"Vzz_1e21_V_per_m2": 6.89, "asymmetry": 0.49, "isotope": "133Cs", "quadrupole_coupling_size_MHz": 0.572, "highest_NQR_line_MHz": 0.119}, "As": {"Vzz_1e21_V_per_m2": -1.1, "asymmetry": 0.87, "Vzz_axis": "along b", "isotope": "75As", "quadrupole_coupling_size_MHz": 8.31, "highest_NQR_line_MHz": 4.65}, "O1": {"Vzz_1e21_V_per_m2": 11.9, "asymmetry": 0.01, "isotope": "17O", "quadrupole_coupling_size_MHz": 7.35, "highest_NQR_line_MHz": 2.21}, "O2": {"Vzz_1e21_V_per_m2": 11.9, "asymmetry": 0.03, "isotope": "17O", "quadrupole_coupling_size_MHz": 7.37, "highest_NQR_line_MHz": 2.21}, "O3": {"Vzz_1e21_V_per_m2": 12.0, "asymmetry": 0.02, "isotope": "17O", "quadrupole_coupling_size_MHz": 7.43, "highest_NQR_line_MHz": 2.23}}}, "structure": {"cell": {"a": 12.536, "b": 9.062, "c": 6.63}, "sites": [["Cs", "4c", 0.0755, 0.25, 0.1423], ["Cs", "8d", 0.1451, 0.0071, 0.6882], ["As", "4c", 0.3871, 0.25, 0.7738], ["O", "4c", 0.2713, 0.25, 0.909], ["O", "4c", 0.4909, 0.25, 0.9404], ["O", "8d", 0.1069, 0.5953, 0.1291]], "relaxed_in": "r²SCAN", "starting_structure": "a measured one from the Crystallography Open Database"}, "ground_state": {"method": "r²SCAN", "program": "dft", "energy_above_hull_meV_per_atom": 0, "magnetic_order": "none"}, "notes_on_the_results": {"notes": ["By Löwdin's projections, As's p orbital along the axis of Vzz holds 0.68 electrons, and the two across it 0.69 each on average. These counts move charge from anions to cations, so they compare only between sites with like neighbours, and to about 0.03 electron. In our tests an imbalance of under 0.2 electron followed the gradient poorly.", "Where the asymmetry is near 1, Vzz's sign and axis say little."]}, "run_times": {"this_property": ["r²SCAN single point with electric field gradients (32 atoms, 48 k-points): 17 s on 16 vCPUs (AMD EPYC).", "r²SCAN single point (32 atoms, 48 k-points): 19 s on 16 vCPUs (AMD EPYC).", "Together these used 9.6 vCPU-minutes."]}}